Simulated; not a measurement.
{"formula": "BeSiN2", "space_group": "Pna2_1", "property": "relaxed structure and ground state", "method": {"name": "PBE0", "program": "dft", "in_general": "The crystal is relaxed with density functional theory in a plane-wave PAW code, using PBE0, a hybrid functional with a quarter of exact exchange, with spin. DFT starts from a learned potential's guess (PET-MAD or PET-OMat) where that lies near the starting structure, and from the starting structure too where the guess goes far. A few collinear magnetic orders are tried wherever a moment survives, and the relaxation keeps the starting symmetry unless such an order lowers it. All this is at 0 K, for perfectly ordered crystals, without zero-point energy, spin–orbit coupling, a Hubbard U or long-range dispersion forces. Here r²SCAN relaxes each crystal first and searches its magnetic orders. PBE0 then relaxes it again on a coarser k-mesh, and its energy is corrected to the usual mesh by the change that r²SCAN shows between the two. In HSE06, where we tested it, that leaves an error of about 2 meV per atom in an insulator, and up to 20 in a metal. Where both functionals give a crystal no moments and a gap of over 0.15 eV, and r²SCAN shows that the coarser mesh displaces its structure, that is corrected in the same way."}, "structure": {"cell": {"a": 4.962, "b": 5.73, "c": 4.66}, "sites": [["Be", "4a", 0.083, 0.1252, 0], ["Si", "4a", 0.0853, 0.6251, -0.0006], ["N", "4a", 0.0844, 0.1279, 0.3792], ["N", "4a", 0.0793, 0.6223, 0.3744]], "relaxed_in": "PBE0", "starting_structure": "a measured one from the Crystallography Open Database", "before_relaxation": {"space_group": "Pna2_1", "cell": {"a": 4.977, "b": 5.747, "c": 4.674}, "sites": [["Be", "4a", 0.083, 0.125, 0], ["Si", "4a", 0.083, 0.625, 0], ["N", "4a", 0.083, 0.125, 0.376], ["N", "4a", 0.083, 0.625, 0.376]]}}, "values": {"volume_Å3_per_atom": 8.28, "density_g_per_cm3": 3.26, "formation_energy_eV_per_atom": -1.314, "band_gap_eV": 7.25, "least_direct_gap_eV": 7.42, "magnetic_order": "none"}, "measured": ["Measured at an unlisted temperature: a = 4.977 Å, b = 5.747 Å and c = 4.674 Å (Eckerlin, Zeitschrift für anorganische und allgemeine Chemie 353, 225, 1967; COD 1535904). The relaxed volume is 0.9% smaller. In the measured cell, the relaxed fractional coordinates put every atom within 0.03 Å of its measured place."], "notes_on_the_results": {"notes": ["Relaxed BeSiN₂: space group Pna2_1, 16 atoms in the primitive cell, 8.28 Å³ per atom, 3.26 g/cm³", "Neighbours: Be has 4 N (2 at 1.76, 1 at 1.77 and 1 at 1.78 Å) [BeN₄ tetrahedron]. Si has 4 N (1 at 1.73, 2 at 1.74 and 1 at 1.75 Å) [SiN₄ tetrahedron]. N1 has 2 Si at 1.73 and 1.74 Å and 2 Be at 1.76 and 1.77 Å. N2 has 2 Si at 1.74 and 1.75 Å and 2 Be at 1.76 and 1.78 Å. The shortest Be–Si distance is 2.85 Å, Be–Be 2.86 Å and Si–Si 2.86 Å.", "Formation energy: −1.314 eV per atom, from hcp Be (space group P6_3/mmc), Si (space group Fd-3m) and N₂ molecules.", "Magnetism: no moments.", "r²SCAN had relaxed the crystal to 8.33 Å³ per atom.", "Band gap (PBE0): 7.25 eV, indirect, from Γ to a point near k = (0, 0.35, 0). The least direct gap is 7.42 eV, at a point near k = (0, 0.28, 0). On this structure r²SCAN's gap is 5.79 eV, and its least direct gap is 5.96 eV. Here k is in the reciprocal axes of the conventional cell."]}, "run_times": {"this_calculation": ["r²SCAN single point, 4 runs (16 atoms): from 6 s (72 k-points, spin-polarised) to 26 s (300 k-points) on 4 vCPUs (AMD EPYC), summing to 49 s.", "r²SCAN relaxation (16 atoms, 72 k-points, 5 steps): 6 s on 4 vCPUs (AMD EPYC).", "PBE0 relaxation (16 atoms, 36 k-points, 5 steps): 11 s on 16 vCPUs (AMD EPYC).", "r²SCAN single point with band energies, 3 runs (16 atoms, 72 k-points): from 10 s (bands at 24 k-points) to 30 s (bands at 95 k-points) on 4 vCPUs (AMD EPYC), summing to 50 s.", "PBE0 single point with band energies (16 atoms, 54 k-points, bands at 3 k-points): 12 s on 16 vCPUs (AMD EPYC).", "Together these used 13 vCPU-minutes."]}}